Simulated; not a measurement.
{"formula": "CuCd2GaSe4", "space_group": "I-42m", "property": "Bader charges", "method": {"name": "r²SCAN+rVV10, with Bader's analysis of the density", "program": "our DFT code", "known_error": "In our tests on over 100 crystals, our DFT code's and VASP's mean charges of an element differed by 0.01 e in the median, and by about 0.3 e at most, in perchlorates, where our DFT code's match a calculation with all the electrons."}, "notes": ["A Bader charge is not an oxidation state: in a salt it's usually smaller, and in an alloy it also counts how the atoms share the space.", "Our own script averages the atoms' charges, and gives any maximum of the density on a bond between two like atoms of a non-metal or metalloid to those atoms.", "The remaining notes are on the crystal's structure and ground state.", "r²SCAN+rVV10 puts Cu's and Ag's filled d levels too high, so such a compound's gap is typically 0.6 to 1.1 eV too narrow, and can close."], "structure": {"cell": {"a": 5.802, "c": 11.782}, "sites": [["Cu", "2a", 0, 0, 0], ["Cd", "4d", 0, 0.5, 0.25], ["Ga", "2b", 0, 0, 0.5], ["Se", "8i", 0.2499, 0.2499, 0.3895]], "relaxed_in": "r²SCAN+rVV10", "starting_structure": "a calculated one from the Materials Project"}, "values": {"mean_charges_e": {"Cu": 0.43, "Cd": 0.79, "Ga": 1.08, "Se": -0.77}, "mean_basin_volumes_Å3": {"Cu": 15.9, "Cd": 21.6, "Ga": 14.9, "Se": 31.1}}, "ground_state": {"method": "r²SCAN+rVV10", "program": "our DFT code", "energy_above_hull_meV_per_atom": 21, "magnetic_order": "none"}, "run_times": {"this_property": ["Our DFT code, r²SCAN+rVV10 single point with Bader charges (8 atoms, 200 k-points): 41 s on 4 vCPUs (AMD EPYC)."]}}